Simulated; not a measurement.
{"formula": "MgAu2F8", "space_group": "P2_1/c", "property": "Seebeck coefficient against doping and temperature", "of": {"carriers": "holes"}, "method": {"name": "Boltzmann equation at a constant relaxation time, on HSE06's bands with spin–orbit coupling, as our own script fitted them to its levels and r²SCAN's", "program": "The DFT code and BoltzTraP2 26.3.1", "known_error": "In our only tests with gaps over 1 eV in r²SCAN, on three oxides and TiCoSb, whose gaps reach 2.2 eV, it fell short of all 14 measured coefficients, typically by a third. Our checks add no k-points between the lines that a note describes, so a value can occasionally be off by several times what they show, above all where many bands cross near an edge, as in a supercell."}, "notes": ["Each mass is that of one parabolic band with as many holes and the same conductivity or Seebeck coefficient.", "While one sign of carrier conducts, the coefficient depends on how the relaxation time changes with energy, and not on its length. The second set of values has scattering in proportion to the density of states, which in doped crystals missed measurements by more, nearly always falling short, and sometimes had the wrong sign.", "Doping only moves the Fermi level in the static crystal's bands, which is crude at 10²¹ per cm³. Phonon drag and polarons are left out, and whether the crystal can be so doped or so heated isn't calculated.", "The remaining notes are on the crystal's structure and ground state.", "In our tests on compounds of Rh, Ir, Pd, Pt or Au with oxygen or a halogen, the gap in r²SCAN was typically 30 to 50% narrower than HSE06's, which may itself be too wide.", "With spin–orbit coupling a gap in r²SCAN is usually too narrow, so it needn't be nearer the real one than the gap without."], "caution": "Some of these results are doubtful; see the notes after them.", "structure": {"cell": {"a": 5.494, "b": 5.543, "c": 10.694, "beta": 109.55}, "sites": [["Mg", "2a", 0, 0, 0], ["Au", "4e", 0.3715, 0.206, 0.3363], ["F", "4e", 0.0739, 0.0986, 0.19], ["F", "4e", 0.1671, 0.2109, 0.4553], ["F", "4e", 0.3251, 0.6866, 0.521], ["F", "4e", 0.4287, 0.6974, 0.2788]], "relaxed_in": "r²SCAN", "starting_structure": "a measured one from the Crystallography Open Database"}, "values": {"net_doping_per_cm3": [1e+18, 1e+19, 1e+20, 1e+21], "seebeck_coefficient_microvolt_per_K": {"300 K": [786, 588, 389, 192], "600 K": [841, 643, 444, 246], "900 K": [864, 665, 467, 267]}, "seebeck_coefficient_with_scattering_by_density_of_states_microvolt_per_K": {"300 K": [766, 568, 370, 174], "600 K": [826, 627, 429, 231], "900 K": [857, 658, 460, 261]}, "seebeck_coefficient_by_axis_microvolt_per_K": {"best conducting": {"300 K": [789, 591, 392, 194], "600 K": [842, 643, 445, 246], "900 K": [863, 664, 466, 266]}, "second": {"300 K": [736, 538, 340, 150], "600 K": [null, null, null, null], "900 K": [909, 711, 513, 320]}, "third": {"300 K": [706, 507, null, null], "600 K": [null, null, null, null], "900 K": [null, null, null, null]}}, "conductivity_over_relaxation_time_1e18_per_ohm_m_s": {"300 K": [0.005, 0.05, 0.5, 4.9], "600 K": [0.0043, 0.043, 0.43, 4.2], "900 K": [0.0036, 0.036, 0.36, 3.5]}, "conductivity_over_relaxation_time_by_axis_1e18_per_ohm_m_s": {"best conducting": {"300 K": [0.014, 0.14, 1.4, 14], "600 K": [0.013, 0.13, 1.3, 12], "900 K": [0.011, 0.11, 1.1, 10]}, "second": {"300 K": [0.00036, 0.0036, 0.035, 0.29], "600 K": [null, null, null, null], "900 K": [0.00022, 0.0022, 0.022, 0.21]}, "third": {"300 K": [0.00029, 0.0029, null, null], "600 K": [null, null, null, null], "900 K": [null, null, null, null]}}, "fermi_level_below_the_valence_band_top_eV": {"300 K": [-0.18, -0.12, -0.06, 0.01], "600 K": [-0.4, -0.29, -0.17, -0.04], "900 K": [-0.65, -0.47, -0.29, -0.1]}, "conductivity_mass_in_electron_masses": {"300 K": [5.6, 5.6, 5.6, 5.7], "600 K": [6.5, 6.5, 6.5, 6.7], "900 K": [7.8, 7.8, 7.8, 8.0]}, "seebeck_mass_in_electron_masses": {"300 K": [9.6, 9.6, 9.6, 9.0], "600 K": [7.4, 7.4, 7.4, 7.1], "900 K": [5.9, 5.9, 5.8, 5.6]}, "highest_power_factor_over_relaxation_time_1e10_W_per_m_K2_s": {"300 K": 18, "600 K": 25, "900 K": 25}, "doping_at_that_power_factor_per_cm3": {"300 K": 1e+21, "600 K": 1e+21, "900 K": 1e+21}, "seebeck_coefficient_at_that_power_factor_microvolt_per_K": {"300 K": 192, "600 K": 246, "900 K": 267}, "gap_of_these_bands_eV": 4.07}, "ground_state": {"method": "r²SCAN", "program": "dft", "energy_above_hull_meV_per_atom": 0, "magnetic_order": "none"}, "notes_on_the_results": {"notes": ["The holes are so heavy that they may hop rather than move in bands, which the calculation assumes.", "The bands are r²SCAN's, corrected by a fit to HSE06's own levels at 36 k-points. Near the edges the fit misses a point that is left out of it by about 4 meV, on average.", "The bands have a gap of 4.07 eV, against a gap of 2.43 eV in r²SCAN with spin–orbit coupling.", "Within 0.3 eV of their top, the valence bands have maxima at the zone-boundary point k = (0.5, 0.5, −0.5) (one valley), at the zone-boundary point k = (0.5, 0.5, 0) (one valley, 0.02 eV lower), at the zone-boundary point k = (0.5, 0.5, −0.5) (one valley, 0.06 eV lower) and at the zone-boundary point k = (0.5, 0.5, 0) (one valley, 0.10 eV lower). Here k is in the reciprocal axes of the conventional cell. Valleys with a barrier of under 15 meV between them count as one. Where two bands cross, the interpolation can make the crossing look like a valley.", "The sums count the calculated bands' states within 1.2 eV of the band edges, with BoltzTraP2's limit on the Fermi function's argument (fd._FD_XMAX) set to 60. For the second set, our script finds the mean squared velocity at each energy in bins of 0.005 meV, on up to eight randomly shifted k-meshes.", "BoltzTraP2 interpolated the bands from 1,035 k-points that symmetry leaves distinct, and misses further points near the edges by about 1 meV. The crystal's lattice planes lie up to 10.1 Å apart, so each k-point near a band edge was put on a line of 16 across the zone, at right angles to those planes. As a check, the sums were repeated with lines of half as many, and with a Fourier series that is smoother from one line to the next, each time with other random shifts. That changes the given tables of Seebeck coefficients and conductivities by 2% or less, with a coefficient's size taken as at least 86 μV/K and at most 500. The values along an axis are null wherever it conducts under 2% as well as the best, since the fit's errors of a few meV can exceed the bands' own dispersion along it.", "The values without an axis are for grains of all orientations side by side. In so low a symmetry the axes are the conductivity's principal ones, which are found anew at each doping and temperature. It can conduct under 5% as well along the second and along the third as it does at best, so the coefficient there is of little use.", "The highest power factor is sought among the dopings of 10¹⁷ to 10²¹ per cm³ that give the coefficient the carriers' own sign, and leave the Fermi level within 0.5 eV of the gap. At 300, 600 and 900 K it is still rising at one of those limits.", "The remaining notes are on the crystal's structure and ground state.", "Learned potentials relaxed some other structures of this formula and put them higher, and DFT didn't calculate them, so one may still be lower."]}, "run_times": {"this_property": ["r²SCAN+SOC single point with band energies, 6 runs (22 atoms, 36 k-points): from 14 s (bands at 6 k-points) to 46 s (bands at 60 k-points) on 16 vCPUs (AMD EPYC), summing to 3.3 min.", "Gaussian-process model of a hybrid's correction to the bands, 3 runs: 2 to 3 s each on 4 vCPUs (AMD EPYC), summing to 7 s.", "HSE06+SOC single point with band energies, 4 runs (22 atoms, 12 k-points, light settings): from 59 s (bands at 6 k-points) to 79 s (bands at 9 k-points) on 32 vCPUs (AMD EPYC), summing to 4.6 min.", "r²SCAN+SOC single point with band energies, 11 runs (22 atoms, 36 k-points): from 58 s (bands at 75 k-points) to 4.4 min (bands at 76 k-points) on 16 vCPUs (Intel Xeon), summing to 19 min.", "BoltzTraP2, band interpolation and Boltzmann transport, 3 runs (22 atoms, 16 bands): from 17 s (527 irreducible k-points) to 23 s (1,035 irreducible k-points) on 4 vCPUs (AMD EPYC), summing to 62 s.", "BoltzTraP2, band interpolation and search for valleys (22 atoms, 16 bands, 207 irreducible k-points): 2 s on 4 vCPUs (AMD EPYC).", "Together these used 8.5 vCPU-hours."]}}